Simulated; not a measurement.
{"material": "amorphous Si₅₂Mg₄₈ oxynitride with 41% N", "family": "silicate glasses and oxynitrides", "design": {"base": "Si", "second": "Mg", "second_percent": 48, "third": null, "third_percent": 0, "fourth": null, "fourth_percent": 0, "nitrogen": 41}, "nominal_atomic_percent": {"Mg": 21.23, "N": 22.87, "O": 32.91, "Si": 22.99}, "method": "One cell of this glass, which learned potentials quenched from the melt and DFT then relaxed. One cell's values scatter about the glass's. Springs kept the hot anions from pairing. So fast a quench leaves more disorder than a real glass has, and the composition may really crystallise or unmix. VASP then calculated the cells in r²SCAN+rVV10 at one k-point, without spin. A cell counts as relaxed if no force is over 0.15 eV/Å. A learned potential proposes how the ions follow a strain or a field, and directions in which it slides are pinned. That can leave one cell's modulus a fifth too high. The moduli are Voigt's averages, an upper bound. Neighbours are counted within 1.32 times the cation's usual distance to its three nearest anions, and their means are over the cations. The mean bond length averages each kind of bond's median. The formation energy is from the elements' crystals and molecules, whose runs had their own cutoff and k-meshes, with no correction. The electrons' responses are plain r²SCAN's. The spectrum is of independent electrons on a finer mesh, with the empty bands raised by HSE06's shift. Tauc's line is fitted where α is 30,000 to 200,000 per cm, and no gap is given where it ends well below the cells' lowest transitions. The index is at 633 nm, from ε∞ in a finite field, with that spectrum's dispersion.", "check_against_measurements": {"summary": "Against measurements on dense films and bulk glasses of oxides and oxynitrides, this method's mean error, and its root-mean-square error in a change, were: density 1% low and 5% (45 cases); Young's modulus 18% low and 21% (29 cases); index 1% high and 3% (34 cases); dielectric constant κ 3% low and 37% (76 cases); Tauc gap 13% low and 23% (31 cases, and 1 with no value). Over amorphous materials of all sorts, they were 1% high and 2% for 50 bond lengths, and 1% high and 13% for 53 coordination numbers. No formation energy or thermal conductivity was compared.", "properties": {"density": {"bar": "met", "least_change_taken_as_resolved": "12%"}, "Young's modulus": {"bar": "missed, with an error in a change of 21% (23% among films), against a bar of 11% and 64% for predicting no change", "least_change_taken_as_resolved": "26%"}, "refractive index": {"bar": "missed, with an error in a change of 4.1% among films, against a bar of 3.5% and 19% for predicting no change", "least_change_taken_as_resolved": "7%"}, "dielectric constant κ": {"bar": "missed, with an error in a change of 37% (45% among films), against a bar of 15% and 90% for predicting no change", "least_change_taken_as_resolved": "45%"}, "Tauc gap": {"bar": "missed, with an error in a change of 23%, against a bar of 9% and 39% for predicting no change", "least_change_taken_as_resolved": "26%"}, "mean bond length": {"bar": "missed, with an error in a change of 2.7% among films, against a bar of 2% and 22% for predicting no change", "least_change_taken_as_resolved": "4%"}, "mean coordination number": {"bar": "missed, with an error in a change of 13% (15% among films), against a bar of 10% and 69% for predicting no change", "least_change_taken_as_resolved": "17%"}}}, "atoms_in_the_cell": {"Mg": 21, "N": 22, "O": 32, "Si": 22}, "density_g_per_cm3": 2.817, "youngs_modulus_gpa": 144.384, "mean_coordination": 4.279, "mean_bond_length_angstrom": 1.884, "formation_energy_ev_per_atom": -2.196, "static_dielectric_constant": 7.845, "refractive_index": 1.76, "tauc_gap_ev": 5.015, "bulk_modulus_gpa": 97.421, "shear_modulus_gpa": 57.616, "electronic_dielectric_constant": 3.03, "hse06_gap_between_levels_at_gamma_ev": 4.401, "failures": [], "structure_from_the_learned_potential": {"cubic_cell_side_angstrom": 10.499, "positions_angstrom": {"Mg": [[2.632, 10.069, 5.736], [2.752, 2.729, 6.842], [6.367, 1.186, 1.759], [3.31, 0.646, 9.003], [6.559, 6.476, 7.997], [3.67, 6.327, 8.062], [8.016, 9.513, 1.183], [3.25, 1.17, 2.803], [5.553, 2.662, 4.18], [9.635, 6.352, 7.43], [5.06, 4.558, 6.266], [5.013, 8.915, 2.279], [0.291, 5.127, 4.102], [8.394, 3.082, 3.151], [9.179, 8.142, 4.765], [8.128, 6.064, 2.927], [10.375, 0.586, 6.735], [3.39, 7.284, 4.657], [7.622, 3.382, 0.48], [9.928, 7.741, 10.088], [2.864, 6.277, 0.77]], "N": [[1.208, 3.394, 3.019], [9.71, 1.719, 3.782], [5.659, 1.998, 8.313], [6.866, 5.513, 1.251], [8.779, 7.569, 1.355], [1.793, 0.735, 4.205], [7.546, 10.429, 8.111], [3.187, 2.846, 9.016], [2.466, 5.463, 4.319], [3.949, 4.93, 1.956], [0.397, 5.166, 6.186], [3.657, 8.226, 0.602], [0.909, 2.396, 6.01], [6.467, 3.116, 2.398], [10.198, 9.396, 3.161], [10.13, 1.135, 8.743], [8.746, 10.197, 5.441], [1.005, 7.788, 1.098], [6.371, 8.359, 0.649], [4.966, 10.197, 9.606], [7.46, 1.138, 10.37], [2.396, 7.207, 6.588]], "O": [[0.445, 7.466, 8.535], [10.163, 7.811, 6.263], [3.707, 2.886, 3.6], [2.221, 8.733, 4.243], [0.571, 1.516, 0.884], [6.643, 8.629, 6.324], [8.023, 6.788, 9.437], [1.304, 3.947, 0.421], [8.99, 3.38, 6.711], [5.068, 7.471, 8.856], [5.018, 8.184, 4.093], [7.935, 5.727, 6.747], [6.667, 3.797, 5.388], [6.189, 0.677, 5.901], [1.758, 10.109, 10.001], [7.786, 0.125, 2.754], [5.328, 6.467, 5.971], [1.272, 9.698, 7.06], [8.788, 4.64, 4.288], [5.286, 4.743, 8.233], [10.099, 6.763, 3.404], [4.886, 0.324, 2.507], [4.521, 2.675, 5.954], [5.532, 3.545, 0.037], [9.552, 9.905, 10.377], [3.68, 0.607, 7.022], [2.623, 5.506, 9.492], [3.085, 4.688, 6.815], [7.468, 7.276, 4.281], [2.152, 10.075, 1.973], [9.356, 3.51, 1.429], [0.708, 3.781, 8.389]], "Si": [[4.857, 3.378, 9.045], [10.21, 7.855, 2.21], [1.372, 9.81, 3.417], [2.175, 8.967, 0.751], [0.112, 3.643, 6.85], [7.367, 10.102, 6.409], [2.024, 5.618, 6.003], [0.417, 3.07, 1.461], [1.009, 8.088, 7.118], [6.269, 0.638, 9.176], [8.083, 4.424, 5.789], [0.369, 0.51, 10.124], [8.657, 0.501, 9.265], [6.132, 7.606, 5.124], [0.773, 2.094, 4.29], [5.028, 8.557, 10.076], [2.937, 4.249, 3.191], [9.039, 0.19, 3.8], [5.08, 1.445, 6.806], [1.977, 4.025, 9.417], [7.381, 6.964, 0.485], [5.557, 4.389, 1.575]]}}, "structure_relaxed_by_dft": {"cubic_cell_side_angstrom": 10.472, "positions_angstrom": {"Mg": [[2.655, 9.99, 5.723], [2.736, 2.713, 6.816], [6.35, 1.188, 1.752], [3.282, 0.625, 8.95], [6.54, 6.444, 7.987], [3.659, 6.303, 8.046], [7.996, 9.489, 1.17], [3.228, 1.158, 2.784], [5.534, 2.644, 4.162], [9.586, 6.363, 7.456], [5.022, 4.553, 6.231], [5.008, 8.896, 2.25], [0.284, 5.099, 4.11], [8.364, 3.066, 3.15], [9.172, 8.1, 4.757], [8.117, 6.029, 2.9], [10.357, 0.575, 6.714], [3.403, 7.243, 4.639], [7.613, 3.384, 0.474], [9.901, 7.713, 10.075], [2.853, 6.269, 0.786]], "N": [[1.203, 3.383, 3.03], [9.689, 1.71, 3.753], [5.661, 2.01, 8.27], [6.853, 5.49, 1.218], [8.758, 7.543, 1.351], [1.784, 0.72, 4.22], [7.537, 10.399, 8.082], [3.165, 2.827, 8.994], [2.453, 5.441, 4.322], [3.944, 4.941, 1.969], [0.378, 5.166, 6.194], [3.656, 8.206, 0.586], [0.886, 2.399, 6.014], [6.458, 3.119, 2.389], [10.167, 9.366, 3.151], [10.119, 1.142, 8.715], [8.742, 10.166, 5.427], [1.011, 7.761, 1.102], [6.364, 8.344, 0.624], [4.946, 10.179, 9.563], [7.446, 1.142, 10.339], [2.393, 7.199, 6.58]], "O": [[0.467, 7.452, 8.548], [10.132, 7.816, 6.285], [3.697, 2.865, 3.563], [2.214, 8.679, 4.214], [0.561, 1.513, 0.893], [6.622, 8.611, 6.291], [8.028, 6.768, 9.393], [1.317, 3.942, 0.453], [8.942, 3.391, 6.735], [5.06, 7.457, 8.811], [5.008, 8.188, 4.065], [7.901, 5.743, 6.718], [6.634, 3.793, 5.372], [6.188, 0.683, 5.865], [1.766, 10.084, 9.972], [7.756, 0.115, 2.747], [5.29, 6.452, 5.917], [1.296, 9.689, 7.072], [8.77, 4.618, 4.285], [5.266, 4.733, 8.206], [10.077, 6.731, 3.401], [4.866, 0.326, 2.482], [4.495, 2.674, 5.925], [5.5, 3.514, 0.04], [9.537, 9.874, 10.352], [3.684, 0.594, 6.984], [2.632, 5.49, 9.486], [3.06, 4.672, 6.812], [7.456, 7.25, 4.249], [2.145, 10.049, 1.968], [9.332, 3.525, 1.437], [0.673, 3.795, 8.412]], "Si": [[4.838, 3.363, 9.017], [10.187, 7.825, 2.208], [1.364, 9.777, 3.415], [2.177, 8.941, 0.749], [0.096, 3.647, 6.863], [7.36, 10.078, 6.384], [2.006, 5.612, 6.001], [0.416, 3.064, 1.483], [1.018, 8.078, 7.128], [6.253, 0.644, 9.142], [8.049, 4.424, 5.78], [0.374, 0.511, 10.1], [8.642, 0.515, 9.23], [6.121, 7.59, 5.09], [0.768, 2.086, 4.297], [5.02, 8.542, 10.032], [2.925, 4.238, 3.188], [9.016, 0.184, 3.787], [5.077, 1.447, 6.77], [1.97, 4.013, 9.413], [7.369, 6.947, 0.472], [5.538, 4.379, 1.568]]}}, "run_times": ["melt and quench on the learned potential PET-MAD-S 1.6 (with VASP's single points, to correct its pressure), 6 runs (97 to 104 atoms): 2,839 to 9,139 s each on 4 vCPUs (AMD EPYC, Intel Xeon).", "r²SCAN+rVV10 relaxation in VASP, 6 runs (97 to 104 atoms): 233 to 349 s each on 16 vCPUs (AMD EPYC).", "r²SCAN response to a field in VASP, 4 runs (97 to 104 atoms): 422 to 968 s each on 16 vCPUs (AMD EPYC, Intel Xeon).", "r²SCAN+rVV10 force constants in VASP, 4 runs (97 to 104 atoms): 415 to 769 s each on 16 vCPUs (AMD EPYC, Intel Xeon).", "r²SCAN+rVV10 elastic constants in VASP, 6 runs (97 to 104 atoms): 726 to 830 s each on 16 vCPUs (AMD EPYC).", "HSE06 levels in VASP, 4 runs (97 to 104 atoms): 73 to 125 s each on 16 vCPUs (AMD EPYC, Intel Xeon).", "r²SCAN optical spectrum in VASP, 4 runs (97 to 104 atoms): 267 to 725 s each on 16 vCPUs (AMD EPYC)."]}